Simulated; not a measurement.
{"formula": "AgHg2PO4", "space_group": "Pbam", "property": "refractive index and optical absorption", "method": {"name": "r²SCAN by independent particles, moved to HSE06's gap, without excitons, local fields, phonons or spin–orbit coupling", "program": "dft", "known_error": "In our tests on 54 crystals with direct gaps over 1.2 eV, it missed the refractive index measured below the gap by 3% on average, while Abbe numbers were about a quarter too high, and absorption near the edge was often only half the measured."}, "notes": ["Local fields, which are strong in a molecule or a molecular ion, would lower the index most along its bonds, and can halve the birefringence. If p, d or f levels of Hg form a band edge, spin–orbit coupling mixes them, which can brighten a weak or forbidden transition, though not one that parity forbids, and can shrink the spread between polarisations.", "The onsets share the error of HSE06's gap. In our tests on 80 compounds of Cu or Ag, HSE06 missed the measured gap by 0.35 eV on average, and was usually too narrow.", "Coordinates of k are in the reciprocal axes of the conventional cell.", "The remaining notes are on the crystal's structure and ground state.", "r²SCAN puts Cu's and Ag's filled d levels too high, so such a compound's gap is typically 0.8 to 1.5 eV too narrow, and can close."], "values": {"refractive_index_at_long_wavelengths": 2.15, "electronic_permittivity": 4.63, "refractive_index_at_589_nm": 2.26, "refractive_index_at_589_nm_by_polarisation": {"along a": 2.24, "along b": 2.13, "along c": 2.4}, "birefringence_at_long_wavelengths": 0.21, "birefringence_at_589_nm": 0.263, "abbe_number": null, "onset_of_direct_absorption_at_1_per_μm_eV": 3.17, "onset_above_band_gap_eV": 0.83, "onset_of_direct_absorption_at_10_per_μm_eV": 3.85, "direct_absorption_at_589_nm_per_μm": 0, "efficiency_of_an_ideal_solar_cell_0.5_μm_thick_by_direct_absorption_percent": 3.4}, "structure": {"cell": {"a": 8.658, "b": 9.295, "c": 6.216}, "sites": [["Ag", "4g", 0.0292, 0.1492, 0], ["Hg", "8i", 0.247, 0.9687, 0.2119], ["P", "4h", 0.0429, 0.7147, 0.5], ["O", "4h", 0.119, 0.8653, 0.5], ["O", "4h", 0.1692, 0.595, 0.5], ["O", "8i", 0.0513, 0.301, 0.2912]], "relaxed_in": "r²SCAN", "starting_structure": "a measured one from the Crystallography Open Database"}, "ground_state": {"method": "r²SCAN", "program": "dft", "energy_above_hull_meV_per_atom": 0, "magnetic_order": "none"}, "notes_on_the_results": {"notes": ["Every transition is moved up by 0.71 eV, which makes the least direct gap 2.35 eV, as in HSE06. That is also its band gap.", "The transition across r²SCAN's least direct gap, at the zone-boundary point k = (0, 0, 0.5), is forbidden or nearly so: its Kane energy 2|p|²/m is under 0.01 eV. The first transition at that point whose mean Kane energy is 1 eV or more lies 0.83 eV higher.", "Direct absorption that is under 1 per μm, but can still matter in a thick piece, begins at the least direct gap of 2.35 eV.", "Some polarisation reaches 1 per μm at 3.15 eV, and at 3.61 eV all of them do, a spread of 0.46 eV. By axis, it is first reached at 3.59 eV along a, 3.61 eV along b and 3.15 eV along c.", "Up to 9 eV, the mean ε₂, smoothed by 0.1 eV, has a peak of 7.3 at 4.5 eV.", "The mean index rises by 0.0964 from 656 to 486 nm, for an Abbe number of 13.1, which doesn't count, since the crystal absorbs at or near those wavelengths.", "Sunlight (AM1.5G) offers 8.2 mA/cm² above the band gap of 2.35 eV, of which a film 500 nm thick on a mirror, with no reflection at its front, absorbs 1.9. With only the radiative loss of a perfect absorber with that gap, a film's efficiency would be 3.4%."]}, "run_times": {"this_property": ["HSE06 single point with band energies (32 atoms, 24 k-points, bands at 2 k-points): 30 s on 32 vCPUs (AMD EPYC).", "r²SCAN single point with independent-particle optics (32 atoms, 54 k-points, 279 bands, k·p interpolation between the k-points): 57 s on 16 vCPUs (AMD EPYC).", "r²SCAN single point with independent-particle optics (32 atoms, 54 k-points, 1 k-point for the optics, 47 empty bands): 39 s on 16 vCPUs (AMD EPYC).", "Together these used 42 vCPU-minutes."]}}